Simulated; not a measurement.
{"material": "amorphous Sb₃₁As₁₂Se₅₂Te₅", "family": "infrared chalcogenide glasses", "design": {"base": "Se", "second": "Te", "second_percent": 5, "third": "As", "third_percent": 12, "fourth": "Sb", "fourth_percent": 31}, "nominal_atomic_percent": {"As": 12.0, "Sb": 31.0, "Se": 52.0, "Te": 5.0}, "method": "One cell of this glass, which learned potentials quenched from the melt and DFT then relaxed. One cell's values scatter about the glass's. The melts were cooled under a load, which was chosen to bring six trial glasses near their measured densities. So fast a quench leaves more disorder than a real glass has, and the composition may really crystallise or unmix. VASP then calculated the cells in r²SCAN+rVV10 at one k-point, without spin. A learned potential proposes how the ions follow a strain or a field, and directions in which it slides are pinned. That can leave one cell's modulus a fifth too high. The moduli are Voigt's averages, an upper bound. Neighbours are counted within 0.4 Å of the sum of their covalent radii but not across four-membered rings, and their means are over the atoms. The mean bond length averages each kind of bond's median. The formation energy is from the elements' crystals and molecules, with no correction. The electrons' responses are plain r²SCAN's. The spectrum is of independent electrons on a finer mesh, with the empty bands raised by HSE06's shift. Tauc's line is fitted where α is 100,000 to 400,000 per cm. The index is at 1550 nm, from that spectrum alone. The index leaves out the defects' absorption, below the Tauc gap or under 0.25 eV in r²SCAN. A nearly gapless cell's index can be a fifth from the others'.", "check_against_measurements": {"summary": "Against measurements on chalcogenide films and glasses, this method's mean error, and its root-mean-square error in a change, were: density 3% low and 4% (32 cases, and 1 with no value); Young's modulus 14% low and 20% (32 cases); index 7% high and 11% (18 cases); dielectric constant κ 4% high and 24% (8 cases, and 2 with no value); Tauc gap 22% low and 29% (27 cases). Over amorphous materials of all sorts, they were 1% high and 2% for 50 bond lengths, and 1% high and 13% for 53 coordination numbers. Between like materials the Tauc gap did no better than predicting no change. There were too few cases to judge dielectric constant κ. No formation energy or thermal conductivity was compared.", "properties": {"density": {"bar": "met", "least_change_taken_as_resolved": "10%"}, "Young's modulus": {"bar": "missed, with an error in a change of 20%, against a bar of 13% and 44% for predicting no change", "least_change_taken_as_resolved": "22%"}, "refractive index": {"bar": "missed, with an error in a change of 11%, against a bar of 3.5% and 22% for predicting no change", "least_change_taken_as_resolved": "13%"}, "mean bond length": {"bar": "missed, with an error in a change of 2.7% among films, against a bar of 2% and 22% for predicting no change", "least_change_taken_as_resolved": "4%"}, "mean coordination number": {"bar": "missed, with an error in a change of 13% (15% among films), against a bar of 10% and 69% for predicting no change", "least_change_taken_as_resolved": "17%"}}, "failed": {"Tauc gap, between like materials": "an error in a change of 29%, against a bar of 9% and 24% for predicting no change"}}, "atoms_in_the_cell": {"As": 12, "Sb": 30, "Se": 51, "Te": 5}, "density_g_per_cm3": 5.158, "youngs_modulus_gpa": 21.672, "mean_coordination": 2.551, "mean_bond_length_angstrom": 2.611, "formation_energy_ev_per_atom": -0.136, "static_dielectric_constant": 32.682, "refractive_index": 3.372, "tauc_gap_ev": 1.34, "bulk_modulus_gpa": 16.464, "shear_modulus_gpa": 8.462, "electronic_dielectric_constant": 10.6, "hse06_gap_between_levels_at_gamma_ev": 1.355, "failures": [], "structure_from_the_learned_potential": {"cubic_cell_side_angstrom": 14.317, "positions_angstrom": {"As": [[2.87, 5.886, 3.191], [1.042, 13.287, 4.058], [7.17, 10.319, 7.979], [0.182, 1.197, 3.344], [12.402, 7.905, 10.444], [11.78, 4.647, 12.489], [7.526, 2.149, 7.123], [5.695, 0.92, 5.937], [3.473, 8.461, 5.991], [10.774, 6.095, 10.636], [7.6, 12.507, 9.043], [8.954, 13.542, 7.186]], "Sb": [[10.313, 14.165, 4.059], [6.418, 7.199, 2.123], [0.668, 5.88, 0.775], [7.194, 6.53, 8.276], [3.547, 11.712, 0.037], [12.344, 6.572, 7.051], [6.552, 3.639, 3.72], [5.116, 0.188, 12.409], [11.637, 8.111, 0.118], [1.846, 2.483, 12.554], [5.387, 3.445, 10.382], [9.008, 3.179, 9.841], [13.078, 13.758, 6.869], [2.648, 3.482, 4.361], [0.419, 9.575, 12.935], [11.596, 4.337, 1.958], [4.731, 8.755, 10.468], [13.299, 14.079, 11.067], [2.14, 11.84, 10.363], [4.016, 12.122, 5.9], [0.063, 3.194, 7.353], [9.625, 8.625, 5.451], [8.806, 11.162, 2.336], [0.021, 9.895, 6.972], [1.106, 5.316, 10.218], [7.771, 2.278, 0.031], [9.515, 14.046, 11.709], [12.963, 0.431, 1.237], [0.677, 9.542, 2.768], [7.209, 10.015, 13.505]], "Se": [[14.196, 3.121, 10.929], [10.379, 6.132, 5.452], [11.969, 1.31, 5.419], [2.093, 2.138, 2.186], [4.81, 11.573, 12.046], [7.089, 1.402, 10.219], [10.199, 5.286, 14.19], [11.121, 9.202, 11.961], [1.089, 12.077, 1.972], [10.418, 12.075, 6.007], [6.297, 10.73, 1.541], [12.016, 12.754, 2.691], [5.904, 3.871, 7.538], [1.308, 12.162, 12.946], [8.116, 5.223, 2.409], [13.604, 6.801, 13.049], [13.54, 3.477, 0.554], [1.75, 11.872, 7.199], [10.721, 1.697, 1.751], [7.802, 8.796, 9.715], [0.261, 4.274, 4.967], [4.158, 6.266, 5.175], [7.942, 14.001, 13.87], [3.064, 1.02, 10.807], [10.516, 2.568, 11.871], [11.32, 8.596, 8.343], [2.836, 4.911, 12.14], [3.907, 14.261, 0.352], [1.241, 7.671, 6.383], [11.779, 4.747, 8.909], [13.185, 10.246, 4.719], [3.245, 9.816, 4.04], [6.638, 1.512, 2.228], [2.067, 9.195, 10.28], [4.632, 6.682, 8.809], [3.359, 13.863, 4.056], [13.809, 11.813, 9.916], [11.654, 13.16, 12.864], [1.001, 0.818, 7.199], [8.625, 2.897, 5.135], [13.126, 10.219, 0.688], [13.233, 6.82, 2.393], [9.551, 8.719, 2.83], [9.682, 10.744, 14.28], [2.307, 4.19, 8.224], [5.371, 2.794, 13.224], [4.502, 14.189, 7.684], [7.131, 7.44, 13.944], [4.534, 5.403, 1.532], [9.146, 11.682, 10.664], [4.843, 10.499, 8.563]], "Te": [[2.451, 8.486, 0.211], [7.512, 5.215, 11.166], [11.542, 0.579, 8.989], [6.931, 7.912, 5.611], [7.145, 13.14, 5.268]]}}, "structure_relaxed_by_dft": {"cubic_cell_side_angstrom": 14.37, "positions_angstrom": {"As": [[2.936, 6.038, 3.24], [1.136, 13.339, 4.129], [6.992, 10.118, 8.35], [0.237, 1.198, 3.405], [12.388, 8.017, 10.655], [11.877, 4.729, 12.67], [7.573, 2.347, 7.048], [5.662, 1.105, 5.969], [3.872, 8.634, 5.685], [10.844, 6.117, 10.795], [7.534, 12.448, 9.013], [8.73, 13.515, 7.057]], "Sb": [[10.329, 0.146, 3.885], [6.085, 7.186, 1.774], [0.523, 5.837, 0.873], [6.946, 6.273, 8.523], [3.506, 11.691, 0.001], [12.479, 6.738, 7.321], [6.404, 3.633, 3.512], [5.304, 0.052, 12.498], [11.579, 8.306, 0.203], [1.965, 2.38, 12.637], [5.256, 3.212, 10.486], [9.126, 3.066, 9.875], [12.945, 13.849, 6.789], [2.556, 3.661, 4.495], [0.375, 9.717, 12.915], [11.584, 4.508, 2.082], [4.595, 8.684, 10.702], [13.391, 14.033, 11.037], [1.942, 11.785, 9.969], [4.236, 12.245, 5.962], [14.339, 3.086, 7.408], [10.234, 8.994, 5.507], [8.793, 11.122, 2.485], [0.221, 9.587, 6.89], [1.046, 5.194, 10.337], [8.011, 2.173, 0.019], [9.605, 14.063, 11.613], [13.207, 0.172, 1.334], [0.856, 9.575, 2.68], [7.34, 10.212, 13.494]], "Se": [[14.252, 3.012, 11.148], [10.585, 6.361, 5.623], [11.744, 1.502, 5.612], [2.143, 2.233, 2.338], [5.007, 11.407, 12.215], [7.138, 1.309, 10.069], [10.222, 5.365, 14.32], [11.012, 9.29, 12.132], [1.128, 12.164, 2.001], [10.361, 12.141, 6.077], [6.374, 10.78, 1.505], [12.19, 12.881, 3.091], [5.804, 3.941, 7.513], [1.354, 12.189, 12.874], [7.877, 5.299, 2.191], [13.551, 6.8, 13.182], [13.516, 3.527, 0.714], [1.73, 11.725, 7.132], [10.944, 1.592, 1.667], [7.575, 8.682, 10.122], [0.108, 4.258, 5.054], [4.722, 6.52, 4.809], [8.033, 13.973, 13.845], [3.248, 1.031, 10.811], [10.392, 2.549, 12.062], [11.185, 8.609, 8.588], [2.928, 4.787, 12.162], [3.969, 14.253, 0.314], [1.74, 7.626, 6.134], [12.043, 4.818, 9.1], [13.373, 10.14, 4.704], [3.459, 10.058, 3.832], [6.698, 1.442, 2.144], [1.929, 9.19, 10.234], [4.438, 6.631, 8.977], [3.445, 13.952, 4.133], [13.688, 11.745, 9.823], [11.715, 13.166, 12.818], [0.926, 0.734, 7.135], [8.518, 3.169, 4.996], [13.255, 10.277, 0.744], [13.162, 6.789, 2.537], [9.326, 8.626, 3.087], [9.89, 10.828, 0.216], [2.206, 4.098, 8.278], [5.575, 2.696, 13.21], [4.638, 14.268, 7.755], [6.903, 7.595, 13.689], [4.3, 5.264, 1.384], [9.3, 11.7, 10.42], [4.635, 10.279, 8.62]], "Te": [[2.417, 8.495, 0.011], [7.479, 5.107, 11.098], [11.619, 0.646, 9.035], [7.367, 9.156, 5.929], [7.026, 13.401, 5.026]]}}, "run_times": ["melt and quench on a learned NEP in LAMMPS, and an anneal on PET-MAD-S 1.6, 6 runs (98 to 102 atoms): 1,132 to 1,715 s each on 4 vCPUs (AMD EPYC).", "r²SCAN+rVV10 relaxation in VASP, 6 runs (98 to 102 atoms): 338 to 1,328 s each on 16 vCPUs (AMD EPYC).", "r²SCAN response to a field in VASP, 4 runs (98 to 102 atoms): 1,167 to 1,366 s each on 16 vCPUs (AMD EPYC, Intel Xeon).", "r²SCAN+rVV10 force constants in VASP, 4 runs (98 to 102 atoms): 364 to 482 s each on 16 vCPUs (AMD EPYC, Intel Xeon).", "r²SCAN+rVV10 elastic constants in VASP, 6 runs (98 to 102 atoms): 651 to 1,120 s each on 16 vCPUs (AMD EPYC, Intel Xeon).", "HSE06 levels in VASP, 4 runs (98 to 102 atoms): 163 to 256 s each on 16 vCPUs (AMD EPYC, Intel Xeon).", "r²SCAN optical spectrum in VASP, 4 runs (98 to 102 atoms): 369 to 708 s each on 16 vCPUs (AMD EPYC, Intel Xeon)."]}